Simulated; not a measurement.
{"compound": "Ca(C5Me5)2(thf)2", "formula": "C28H46CaO2", "g_per_mol": 454.8, "ligands_with_charges_guessed_from_their_bond_lengths": {"C5Me5": "Cc1c(C)c(C)[c-](C)c1C, bound by 5 C in the start", "thf": "C1CCOC1, bound by 1 O in the start"}, "crystal": "This packing is hypothetical. The start is the measured structure of Sr(C5Me5)2(thf)2 (at 193 K, 2002, doi:10.1021/cm0111130; COD 4000143), with its Sr replaced by Ca. A real crystal of the compound, if there is one, may pack or join in another way, which would probably make it less volatile. As it's used here, it's in C2/c and is made of molecules, with 4 C28H46CaO2 in a primitive cell.", "method": "Plane-wave PAW DFT in VASP 6.6.1, at 520 eV, without spin–orbit coupling. rev-vdW-DF2 relaxed the crystal, with its cell and in its starting symmetry unless a mode at Γ proved clearly unstable, and the free molecule. r²SCAN-D4, r²SCAN+rVV10 and, in all but the dearest crystals, PBE0-D4 are single points on those structures. The compound is taken to stay this crystal and to evaporate whole: melting, other crystal forms, the loss of a ligand and decomposition weren't calculated, so a value doesn't show that it can be sublimed. Each molecule is in a cube that keeps it over 9 Å from its images, with a dipole correction. The crystal's k-mesh is 1×1×1 for its energies, in a primitive cell of 14.9×14.9×15.4 Å, and repeats over at least 10.5 Å for its relaxation. PBE0's exact exchange is cut off at 7 Å in both phases. No larger or smaller molecule was tried in the vapour. Its vibrations weren't calculated, so it has no vapour pressure, and the crystal's stability is untested.", "known_errors": ["In a check against measurements, rev-vdW-DF2 met our marks for enthalpies and temperatures, but missed our mark for changes between like compounds. They're mostly halides, carbonyls, cyclopentadienyls and β-diketonates, with no amide or alkoxide. Some vibrations, single points and gases' shapes were redone after its first scores.", "On 69 measured crystals the enthalpy's mean error was 13% in rev-vdW-DF2, 13% in r²SCAN-D4, 19% in r²SCAN+rVV10 and 11% in PBE0-D4, with biases of +8%, +3%, +17% and +3%. Part of that is the measurements', as two of one compound differ by 13% on average, in the 39 that have several. In rev-vdW-DF2 the change between 92 like pairs was off by 14 kJ/mol (81% of its mean size), with the right sign in 40 of the 53 changes of 10 kJ/mol or more.", "On 29, the kelvins at which a measured pressure is reached were off by 8%, 12%, 8% and 12%, in that order of methods, and the pressures by a mean 1.0, 1.6, 1.0 and 1.7 powers of ten. For the 16 metal-organics, hypothetical packings included, log10 of the calculated pressure over the measured one averaged +1.2, +1.9, +0.1 and +2.4, and 9 M(acac)3's entropies of sublimation were 12 to 20% too high, which r²SCAN+rVV10's high enthalpies offset.", "Hypothetical packings were off by 24% in 25 enthalpies and 15% in 6 temperatures, in rev-vdW-DF2. The worst temperature, ZrBr4's, was off by -44%.", "A second DFT program, our DFT code, repeated 44 early crystals' static energies on the same structures. It differed by a mean 1.5% in r²SCAN+rVV10, but was always lower in rev-vdW-DF2: by 4 to 7% for compounds with carbon, and by up to 18% for halides.", "In small crystals, 680 eV (six tested) or finer grids (five) moved the static energies by 0.6% at most. Another 3 Å on the least vacuum and the mesh's least repeat (eleven) moved them by up to 0.3%, or 2% in SbI3. A larger cell for the vibrations moved six crystals' entropies by up to 1.6%, and their lowest optical modes by up to 7%, but in 39 whose first cell had forces of over 0.04 eV/Å it moved the entropy by up to 6%, and in 17 of those a low mode by 10 to 58%. ", "For a random 30 early molecules of over 35 atoms, a longer search of the gas's shapes, from another seed, gained at most 0.6 kJ/mol (0.3% of the static energy). "], "spin": {"net_unpaired_electrons": "0", "about": "No other spin of the crystal's own molecule was calculated."}, "sublimation": [{"change": "Ca(C5Me5)2(thf)2, crystal → Ca(C5Me5)2(thf)2, gas", "static_energy_kJ_per_mol": {"rev-vdW-DF2": 170.6, "r²SCAN-D4": 151.4, "r²SCAN+rVV10": 177.3, "PBE0-D4": 141.4, "range": "35.9 kJ/mol, 22% of their mean size"}, "enthalpy_at_298_K_kJ_per_mol_guessed_as_2RT_less": {"rev-vdW-DF2": 165.6, "r²SCAN-D4": 146.5, "r²SCAN+rVV10": 172.3, "PBE0-D4": 136.5, "range": "35.8 kJ/mol, 23% of their mean size"}}], "parts_of_the_first_static_energy_kJ_per_mol": {"parting_the_rigid_molecules_in_rev-vdW-DF2": 185.8, "their_relaxing_in_the_gas_in_rev-vdW-DF2": -15.3, "the_D4_term_of_r²SCAN-D4": 94.9, "the_D4_term_of_PBE0-D4": 150.9}, "in_rev-vdW-DF2": {"mean_bonds_Å": {"relaxed_crystal": {"Ca–O": 2.471, "Ca–C": 2.731}, "gas": {"Ca–O": 2.494, "Ca–C": 2.704}}, "crystal": {"density_g_per_cm3": 1.171, "short_contacts_between_molecules_Å": {"C···H": 2.43, "H···H": 2.12, "C···C": 3.33}, "space_group": "C2/c", "hall_symbol": "-C 2yc", "cell_Å_and_degrees": [21.858, 20.254, 15.383, 90.0, 130.763, 90.0], "fractional_sites": "Ca 0.2226 0.6355 0.2474; O 0.2779 0.5753 0.1708; O 0.8377 0.2066 0.3181; C 0.1368 0.8151 0.1661; C 0.0381 0.7117 0.1851; C 0.1754 0.7521 0.0184; C 0.0109 0.5831 0.0423; C 0.0917 0.6070 0.9368; C 0.2111 0.4559 0.2940; C 0.3916 0.5186 0.4526; C 0.1071 0.5475 0.3213; C 0.8894 0.1508 0.5621; C 0.2152 0.6669 0.4829; C 0.2922 0.5059 0.1642; C 0.2975 0.6091 0.1082; C 0.8455 0.2781 0.3294; C 0.9178 0.1844 0.3669; C 0.3712 0.5053 0.1861; C 0.3725 0.5737 0.1420; C 0.8968 0.2966 0.2977; C 0.9448 0.2329 0.3213; C 0.1225 0.7442 0.1279; C 0.0760 0.6982 0.1336; C 0.1376 0.7161 0.0582; C 0.0628 0.6415 0.0687; C 0.1001 0.6526 0.0209; C 0.2383 0.5212 0.3553; C 0.3176 0.5493 0.4241; C 0.1899 0.5630 0.3638; C 0.3174 0.6085 0.4744; C 0.2387 0.6169 0.4372; H 0.0803 0.8393 0.1352; H 0.6590 0.3436 0.1305; H 0.6806 0.3224 0.2601; H 0.0365 0.7650 0.1977; H 0.0694 0.6882 0.2692; H 0.9751 0.6938 0.1289; H 0.1428 0.7987 0.9736; H 0.1743 0.7222 0.9577; H 0.7390 0.2660 0.0888; H 0.9725 0.5690 0.9509; H 0.9704 0.5937 0.0599; H 0.0454 0.5384 0.0920; H 0.0278 0.5933 0.8663; H 0.1248 0.5600 0.9754; H 0.1132 0.6299 0.8960; H 0.1739 0.4288 0.3073; H 0.2629 0.4238 0.3262; H 0.1740 0.4595 0.1998; H 0.4130 0.5434 0.4128; H 0.3813 0.4665 0.4256; H 0.4430 0.5193 0.5463; H 0.1075 0.5438 0.3936; H 0.0842 0.5001 0.2752; H 0.0615 0.5851 0.2628; H 0.8998 0.1542 0.6427; H 0.8836 0.2021 0.5332; H 0.9451 0.1305 0.5850; H 0.1757 0.6443 0.4962; H 0.1824 0.7102 0.4269; H 0.2690 0.6863 0.5664; H 0.2417 0.4874 0.0769; H 0.2941 0.4790 0.2277; H 0.3058 0.6615 0.1315; H 0.2460 0.6036 0.0153; H 0.8768 0.2912 0.4196; H 0.7845 0.2989 0.2730; H 0.9123 0.1328 0.3408; H 0.9580 0.1873 0.4613; H 0.4232 0.4998 0.2785; H 0.3718 0.4646 0.1394; H 0.3687 0.5690 0.0673; H 0.9283 0.1010 0.2094; H 0.8581 0.3110 0.2068; H 0.9373 0.3380 0.3502; H 0.0102 0.2416 0.3854; H 0.9297 0.2145 0.2419"}, "gas": {"Ca(C5Me5)2(thf)2": {"search": "The learned potential OrbMol-v2 relaxed 40 shaken starts, with any groups turned, and no other isomer tried. DFT relaxed the shape that it has in the crystal's start, and the potential's lowest. They ended within 0.3 kJ/mol.", "ligand_atoms_at_bonding_distance": "Ca has 10 C and 2 O", "dipole_D": 7.25, "structure_Å": "Ca -0.081 -0.210 -0.317; O -1.131 1.395 1.277; O 1.782 0.289 1.263; C 1.496 -3.570 0.271; C -0.440 -3.505 -2.138; C -0.012 -2.260 2.824; C -3.178 -2.023 -1.217; C -2.939 -1.394 1.805; C -2.080 2.062 -2.546; C 0.463 3.425 -1.066; C -1.118 -0.524 -3.940; C 2.982 1.506 -1.635; C 2.029 -0.948 -3.265; C -2.167 2.369 0.993; C -1.063 1.343 2.722; C 2.851 -0.600 1.675; C 2.201 1.599 1.716; C -1.993 3.474 2.049; C -1.141 2.806 3.161; C 3.301 -0.091 3.055; C 2.751 1.359 3.122; C 0.183 -2.837 0.278; C -0.694 -2.787 -0.845; C -0.502 -2.280 1.403; C -1.910 -2.177 -0.427; C -1.793 -1.869 0.960; C -0.713 1.467 -2.346; C 0.421 2.071 -1.718; C -0.283 0.258 -2.969; C 1.542 1.218 -1.941; C 1.107 0.099 -2.708; H 1.903 -3.695 1.287; H 2.281 -3.079 -0.336; H 1.379 -4.586 -0.149; H 0.561 -3.300 -2.550; H -1.176 -3.241 -2.909; H -0.502 -4.601 -1.994; H -0.841 -2.421 3.533; H 0.478 -1.314 3.124; H 0.719 -3.065 3.007; H -3.056 -2.368 -2.254; H -3.538 -0.978 -1.262; H -4.001 -2.614 -0.774; H -3.794 -2.093 1.741; H -3.331 -0.406 1.499; H -2.663 -1.323 2.868; H -2.891 1.500 -2.046; H -2.344 2.088 -3.619; H -2.133 3.101 -2.183; H 0.331 3.406 0.033; H -0.324 4.087 -1.466; H 1.424 3.929 -1.257; H -0.650 -1.479 -4.212; H -1.260 0.045 -4.879; H -2.126 -0.746 -3.554; H 3.108 2.475 -1.129; H 3.583 1.548 -2.563; H 3.459 0.737 -1.000; H 2.798 -0.497 -3.920; H 1.487 -1.690 -3.868; H 2.578 -1.503 -2.482; H -3.151 1.873 1.087; H -2.026 2.701 -0.039; H -0.136 0.821 2.990; H -1.923 0.765 3.103; H 3.669 -0.534 0.934; H 2.446 -1.616 1.677; H 1.328 2.261 1.659; H 2.985 1.980 1.039; H -1.473 4.344 1.625; H -2.968 3.816 2.424; H -1.591 2.906 4.159; H -0.136 3.254 3.201; H 2.879 -0.709 3.859; H 4.396 -0.123 3.147; H 3.525 2.095 3.385; H 1.950 1.435 3.873"}}}, "run_times": ["r²SCAN single point on a molecule, to choose its spin, in VASP (77 atoms): 228 s on 32 vCPUs (AMD EPYC).", "rev-vdW-DF2 relaxation of a crystal and its cell in VASP (308 atoms): 4,996 s on 32 vCPUs (AMD EPYC).", "single points on a crystal, up to r²SCAN+rVV10, in VASP (308 atoms): 861 s on 32 vCPUs (AMD EPYC).", "single points on a crystal, up to PBE0, in VASP (308 atoms): 1,342 s on 32 vCPUs (Intel Xeon).", "rev-vdW-DF2 single point on a molecule in its crystal's shape, in VASP (77 atoms): 192 s on 32 vCPUs (AMD EPYC).", "a search of a molecule's shapes, with the learned potential OrbMol-v2 (77 atoms): 388 s on 8 vCPUs (Intel Xeon).", "rev-vdW-DF2 relaxation of a molecule in VASP, 2 runs (77 atoms): 664 to 2,461 s each on 32 vCPUs (AMD EPYC, Intel Xeon).", "single points on a molecule, up to r²SCAN+rVV10, in VASP (77 atoms): 543 s on 32 vCPUs (AMD EPYC).", "single points on a molecule, up to PBE0, in VASP (77 atoms): 367 s on 32 vCPUs (AMD EPYC)."]}